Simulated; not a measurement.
{"formula": "BaBiS2F", "space_group": "P4/nmm", "property": "relaxed structure and formation energy", "method": {"name": "r²SCAN+rVV10", "program": "dft", "known_error": "On compounds with a large volume per atom in our tests, it missed measured formation enthalpies by 0.06 eV per atom and volumes by 1.7% on average. Its competing phases and elements may have used any of our builds. Put on one zero, their energies agreed within 0.13 meV per atom in nine of ten, but about one magnetic run in fifty ended in another state."}, "notes": ["A learned potential took the relaxation's first steps, and DFT finished it. No distortion of lower symmetry was looked for, except any that an order of spins or orbitals brings, so the crystal may be unstable against one.", "The values with spin–orbit coupling rest on a further run, with no atom moved. All the others leave it out. In our tests on four compounds of Pb, formation energies lay 0.12 eV per atom below measured enthalpies on average without the coupling, and 0.03 below with it.", "The hull is built from a list of measured and predicted phases of these elements, in the same method. Most of those were relaxed by a learned potential and then loosely by DFT, which in a few left the potential's cell as it was.", "Without spin–orbit coupling, which lowers free atoms of Tl, Pb, Bi and Po, the cohesive energy is too high.", "A label such as S1 counts that element's sites, in the structure's order.", "Our list of phases has no other structure of this formula, so none was compared.", "Its two gaps alone don't show whether spin–orbit coupling has inverted the bands.", "Without spin–orbit coupling, the gap in r²SCAN+rVV10 of a compound of Pb, Bi or Po can be far wider than the real one, as it is in PbTe and Bi₂Te₃.", "With spin–orbit coupling a gap in r²SCAN+rVV10 is usually too narrow, unless the bands are inverted, so it needn't be nearer the real one than the gap without."], "values": {"formation_energy_eV_per_atom": -2.0, "energy_above_hull_meV_per_atom": 26, "cohesive_energy_eV_per_atom": 4.36, "band_gap_eV": 1.07, "gap_is_direct": true, "least_direct_gap_eV": 1.07, "density_g_per_cm3": 5.83, "volume_Å3_per_atom": 24.45, "magnetic_order": "none", "formation_energy_with_spin_orbit_eV_per_atom": -1.944, "band_gap_with_spin_orbit_eV": 0.58, "least_direct_gap_with_spin_orbit_eV": 0.58, "dimensions_of_bonding": 3, "is_polar": false, "nearest_neighbours_Å": {"Bi–S": 2.47, "Ba–F": 2.61}, "neighbours": {"Ba": "4 F at 2.61 Å and 5 S (4 at 3.20 and 1 at 3.97 Å) [1 more S at 4.47 Å]", "Bi": "6 S (1 at 2.47, 4 at 2.94 and 1 at 3.32 Å)", "S1": "5 Bi (4 at 2.94 and 1 at 3.32 Å) and 1 Ba at 3.97 Å", "S2": "1 Bi at 2.47 Å and 4 Ba at 3.20 Å", "F": "4 Ba at 2.61 Å"}, "lowest_mixture_of_other_formulas": [{"formula": "BaBi2S4", "space_group": "P-6", "share_of_atoms": 0.7, "formation_energy_eV_per_atom": -1.084, "structure_is_from": "the Materials Project"}, {"formula": "BaF2", "space_group": "Fm-3m", "share_of_atoms": 0.3, "formation_energy_eV_per_atom": -4.222, "structure_is_from": "the Materials Project"}], "energy_above_that_mixture_meV_per_atom": 26}, "structure": {"origin_choice": 2, "cell": {"a": 4.143, "c": 14.242}, "sites": [["Ba", "2c", 0.25, 0.25, 0.112], ["Bi", "2c", 0.25, 0.25, 0.6244], ["S", "2c", 0.25, 0.25, 0.3909], ["S", "2c", 0.25, 0.25, 0.7979], ["F", "2a", 0.75, 0.25, 0]], "relaxed_in": "r²SCAN+rVV10", "before_relaxation": {"source": "a calculated one from the Alexandria database", "space_group": "P4/nmm", "origin_choice": 2, "cell": {"a": 4.179, "c": 14.584}, "sites": [["Ba", "2c", 0.25, 0.25, 0.1126], ["Bi", "2c", 0.25, 0.25, 0.6236], ["S", "2c", 0.25, 0.25, 0.3954], ["S", "2c", 0.25, 0.25, 0.795], ["F", "2a", 0.75, 0.25, 0]]}}, "notes_on_the_results": {"notes": ["Through its 5 S and 4 F, Ba shares faces with 4 Ba, edges with 4 Ba and 4 Bi, and corners with 4 Ba and 1 Bi. Through its 6 S, Bi shares edges with 4 Ba and 8 Bi, and corners with 1 Ba and 4 Bi (Bi–S–Bi 171°).", "The formation energy is relative to bcc Ba, rhombohedral Bi, orthorhombic S₈ and F₂ molecules.", "No moments survive from a start with parallel spins.", "The band gap is direct, at a point near k = (0.47, 0, 0). Here k is in the reciprocal axes of the conventional cell."]}, "run_times": {"relaxation_and_ground_state": ["The learned potential PET-MAD, first guess at the structure, which DFT may not use (10 atoms): 22 s on 4 vCPUs (AMD EPYC).", "r²SCAN+rVV10 single point, 2 runs (10 atoms, 32 k-points): 7 s and 11 s (spin-polarised) on 4 vCPUs (AMD EPYC).", "r²SCAN+rVV10 relaxation (10 atoms, 32 k-points, 7 steps): 16 s on 4 vCPUs (AMD EPYC).", "r²SCAN+rVV10 relaxation (10 atoms, 243 k-points, 5 steps): 13 s on 16 vCPUs (AMD EPYC).", "r²SCAN+rVV10 single point with band energies, 5 runs (10 atoms, 36 k-points): from 8 s (bands at 7 k-points) to 14 s (bands at 43 k-points) on 4 vCPUs (AMD EPYC), summing to 56 s.", "r²SCAN+rVV10+SOC single point with band energies, 2 runs (10 atoms, 32 k-points): 9 s (bands at 14 k-points) and 9 s (with a search for the band edges over many further k-points) on 16 vCPUs (AMD EPYC).", "Together these used 16 vCPU-minutes."]}}